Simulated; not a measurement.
{"formula": "MnWF6", "space_group": "R-3", "property": "magnetic ground state among collinear orders", "method": {"name": "r²SCAN+U (U = 1.7 eV on Mn and 3 eV on W)", "program": "dft", "known_error": "On oxides and halides with a U in our tests, it told rightly whether a magnet has a net moment or is an antiferromagnet in 158 of 184, missed measured ordered moments by 0.3 μB on average, and gave an order to 10 of 11 that really have none. Its competing phases and elements may have used one too. Put on one zero, their energies agreed within 0.13 meV per atom in nine of ten, but about one magnetic run in fifty ended in another state."}, "notes": ["The moments are spins alone, and a site's is that within a sphere whose radius is about 0.4 of its atom's shortest bond. That holds only a third to three quarters of a 4d or 5d ion's spin.", "The values with spin–orbit coupling rest on a further run, with no atom moved and the spins started along c. All the others leave it out.", "The gap in r²SCAN+U may be too narrow, but a U on Mo or W can also open a gap in a crystal that is really a metal.", "The magnetic orders were compared without spin–orbit coupling, which is strong on W, and can change which is lowest."], "caution": "Some of these results are doubtful; see the notes after them.", "values": {"magnetic_order": "ferrimagnetic", "kind_of_order_is_decided_in_this_method": true, "net_moment_μB_per_formula_unit": 3.0, "magnetisation_T": 0.3, "site_moments_μB": {"Mn": 4.27, "W": -0.95}, "with_spin_orbit": {"sizes_of_spin_moments_μB": {"Mn": 4.27, "W": 0.91}, "net_spin_moment_μB_per_formula_unit": 3.06}, "without_it_on_the_same_k_points": {"sizes_of_spin_moments_μB": {"Mn": 4.27, "W": 0.95}, "net_spin_moment_μB_per_formula_unit": 3.0}, "list_of_orders": [{"order": "the ground state's order (spins opposed in all of the Mn–W pairs at 3.87 Å and none of the Mn–Mn pairs at 5.20 Å)", "energy_meV_per_magnetic_atom": -18.1}, {"order": "spins opposed in 2/3 of the Mn–W pairs at 3.87 Å and 2/3 of the Mn–Mn pairs at 5.20 Å", "energy_meV_per_magnetic_atom": -12.0}, {"order": "spins opposed in half of the Mn–W pairs at 3.87 Å and 2/3 of the Mn–Mn pairs at 5.20 Å", "energy_meV_per_magnetic_atom": -9.3}, {"order": "parallel spins", "energy_meV_per_magnetic_atom": 0}]}, "structure": {"cell": {"a": 5.205, "c": 14.66}, "sites": [["Mn", "3a", 0, 0, 0], ["W", "3b", 0, 0, 0.5], ["F", "18f", 0.0149, 0.38, 0.248]], "relaxed_in": "r²SCAN+U (U = 1.7 eV on Mn and 3 eV on W)", "starting_structure": "a calculated one from the Alexandria database"}, "ground_state": {"method": "r²SCAN+U", "program": "dft", "energy_above_hull_meV_per_atom": 0}, "notes_on_the_results": {"notes": ["By their coarse meshes of k-points, the list's energies can be several meV off.", "In a separate calculation of its elastic constants at 0 K, a strain lowered the structure's energy, so it came out mechanically unstable. These values are for it undistorted.", "Spins are opposed in all of the Mn–W pairs at 3.87 Å and in none of the Mn–Mn pairs at 5.20 Å. The pairs that F bridges at over 140° are Mn–F–W at 3.87 Å (142°), all opposed.", "This is the lowest state found from six collinear starts. The list's distances and energies, per Mn or W atom, are from rougher runs with fewer k-points, on the structure relaxed from parallel spins. With the full k-points, and relaxed only where that promised a gain, this state lies 18.1 meV per Mn or W atom below parallel spins. Relaxing this order promised next to no gain, so its structure is the one to which the parallel start relaxed. The list leaves out further states, from −9.2 up.", "The electrons with a U may settle in several states, and this is the lowest that a search found in this cell."]}}